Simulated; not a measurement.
{"series": "on several surfaces: SiH₂Cl₂ binds at X–H and loses Cl as HCl", "what_changes": "the surface", "about": "These values are gathered from the members' own records, and the series may have further members that aren't given here. A pair of members is compared in the methods that have both. The methods disagree on it if two put it in opposite orders, each by more than any stated margin, and it's otherwise too close to tell if one is within that margin. Signs are counted likewise. A percentage is null where the mean size is within the margin. Agreement between methods doesn't show that they're right.", "quantities": [{"quantity": "the barrier from the lowest earlier minimum on the surface to the saddle, in eV"}, {"quantity": "the largest rise on the whole way from the reactants to the products, any desorption included, in eV"}, {"quantity": "the saddle's energy from the gas, in eV", "methods_and_checks": [{"for": ["AlN(10-10), with one NH₂ on each top Al and one H on each top N", "TiN(111), with a full layer of NH in the places of the next N", "hydroxylated anatase TiO₂(001), with 4.7 terminal OH per nm²", "hydroxylated monoclinic ZrO₂(-111), with 4.5 bridging OH per nm²", "hydroxylated wurtzite ZnO(0001), with 5.6 bridging OH per nm²", "hydroxylated wurtzite ZnO(10-10), with 3.0 terminal OH, 3.0 bridging OH and 3.0 H₂O per nm²", "hydroxylated α-Al₂O₃(0001), with 15.3 bridging OH per nm²"], "about": "Plane-wave PAW DFT on slabs in the DFT code, with no zero-point terms. A learned potential proposed the structures, r²SCAN+rVV10 converged them, and any other method is a single point on those. This sort of step missed our check against measurements. Against 4 measured apparent activation energies, of silanes with silica's OH and of water with Al–CH₃, with zero-point terms added, r²SCAN+rVV10 was off by 0.27 eV on average (31% of their mean size), and too low in 2. On the same structures the error was 0.26 eV (30%) in HSE06-D3(BJ), 0.28 eV (33%) in rev-vdW-DF2, 0.48 eV (56%) in RPBE. Of 5 differences over 0.3 eV between those cases, r²SCAN+rVV10 had the right sign in 3, and was off by 0.45 eV (55%) on average. One reference was measured in supercritical CO₂, and one is our slope through two measured rates. No barrier of a metal precursor, or on a nitride, was checked. As a rough test of energies, one molecule's ligand exchanges in r²SCAN+rVV10 released this share of a whole cycle's measured heat, which includes the film's condensation: 72% for Al₂O₃. RPBE has no dispersion term, so can put a state that dispersion binds, as it does a large adsorbed molecule, far too high. The methods' agreement is therefore also counted without it."}, {"for": ["Ge(100)-(2×1), with one H on each dimer atom", "Si₀.₅Ge₀.₅(100)-(2×1), with one H on each dimer atom"], "about": "Plane-wave PAW DFT on slabs in the DFT code, with no zero-point terms. A learned potential proposed the structures, r²SCAN+rVV10 converged them, and any other method is a single point on those. This sort of step hasn't been checked against measurements. Where 17 of our saddles' energies from the gas were set against experiments, mostly for small molecules on silicon and metals, r²SCAN+rVV10 was off by 0.38 eV on average (70% of their mean size), and too low in 16. On the same structures the error was 0.30 eV (55%) in rev-vdW-DF2, 0.28 eV (51%) in RPBE. RPBE has no dispersion term, so can put a state that dispersion binds, as it does a large adsorbed molecule, far too high. The methods' agreement is therefore also counted without it. A value “on a cluster” is a hybrid's on the slab, corrected to the named method on a cluster that is cut from it, and so isn't independent of that hybrid's."}, {"for": ["Ge(100)-(2×1), with one OH and one H on each dimer, and every OH on the same side of the row", "Si(100)-(2×1), with one NH₂ and one H on each dimer, and every NH₂ on the same side of the row", "β-Si₃N₄(0001) with 6.0 NH₂ and 6.0 NH per nm²"], "about": "Plane-wave PAW DFT on slabs in the DFT code, with no zero-point terms. A learned potential proposed the structures, r²SCAN+rVV10 converged them, and any other method is a single point on those. This sort of step missed our check against measurements. Against 4 measured apparent activation energies, of silanes with silica's OH and of water with Al–CH₃, with zero-point terms added, r²SCAN+rVV10 was off by 0.27 eV on average (31% of their mean size), and too low in 2. On the same structures the error was 0.26 eV (30%) in HSE06-D3(BJ), 0.28 eV (33%) in rev-vdW-DF2, 0.48 eV (56%) in RPBE. Of 5 differences over 0.3 eV between those cases, r²SCAN+rVV10 had the right sign in 3, and was off by 0.45 eV (55%) on average. One reference was measured in supercritical CO₂, and one is our slope through two measured rates. No barrier of a metal precursor, or on a nitride, was checked. As a rough test of energies, one molecule's ligand exchanges in r²SCAN+rVV10 released this share of a whole cycle's measured heat, which includes the film's condensation: 72% for Al₂O₃. RPBE has no dispersion term, so can put a state that dispersion binds, as it does a large adsorbed molecule, far too high. The methods' agreement is therefore also counted without it. A value “on a cluster” is a hybrid's on the slab, corrected to the named method on a cluster that is cut from it, and so isn't independent of that hybrid's."}], "members": [{"member": "AlN(10-10), with one NH₂ on each top Al and one H on each top N", "note": "Its own record lists a doubt. Its saddle is very loose, or another motion's.", "r²SCAN+rVV10": 0.27, "HSE06-D3(BJ)": 0.15, "rev-vdW-DF2": 0.36, "RPBE": 1.11, "ωB97M-V": 0.27}, {"member": "Ge(100)-(2×1), with one H on each dimer atom", "r²SCAN+rVV10": 1.38, "CCSD(T) on a cluster": 1.6, "HSE06-D3(BJ)": 1.25, "rev-vdW-DF2": 1.26, "RPBE": 2.1, "ωB97M-V": 1.57}, {"member": "Ge(100)-(2×1), with one OH and one H on each dimer, and every OH on the same side of the row", "note": "In its adsorbed state a bond of the gas is already over 20% longer.", "r²SCAN+rVV10": -0.32, "CCSD(T) on a cluster": -0.29, "HSE06-D3(BJ)": -0.37, "rev-vdW-DF2": -0.27, "RPBE": 0.71, "ωB97M-V": -0.36}, {"member": "Si(100)-(2×1), with one NH₂ and one H on each dimer, and every NH₂ on the same side of the row", "note": "Only a part of the step has a saddle."}, {"member": "Si₀.₅Ge₀.₅(100)-(2×1), with one H on each dimer atom", "r²SCAN+rVV10": 1.56, "CCSD(T) on a cluster": 1.78, "HSE06-D3(BJ)": 1.41, "rev-vdW-DF2": 1.45, "RPBE": 2.29, "ωB97M-V": 1.74}, {"member": "TiN(111), with a full layer of NH in the places of the next N", "r²SCAN+rVV10": 0.13, "rev-vdW-DF2": 0.18, "RPBE": 1.13}, {"member": "hydroxylated anatase TiO₂(001), with 4.7 terminal OH per nm²", "note": "Only a part of the step has a saddle."}, {"member": "hydroxylated monoclinic ZrO₂(-111), with 4.5 bridging OH per nm²", "note": "Only a part of the step has a saddle."}, {"member": "hydroxylated wurtzite ZnO(0001), with 5.6 bridging OH per nm²", "note": "Only a part of the step has a saddle."}, {"member": "hydroxylated wurtzite ZnO(10-10), with 3.0 terminal OH, 3.0 bridging OH and 3.0 H₂O per nm²", "note": "Its own record lists a doubt.", "r²SCAN+rVV10": -0.23, "HSE06-D3(BJ)": -0.25, "rev-vdW-DF2": -0.13, "RPBE": 0.76, "ωB97M-V": -0.23}, {"member": "hydroxylated α-Al₂O₃(0001), with 15.3 bridging OH per nm²", "note": "Its own record lists a doubt. Its largest rise ends at a product far above its lowest.", "r²SCAN+rVV10": -0.24, "HSE06-D3(BJ)": -0.39, "rev-vdW-DF2": -0.2, "RPBE": 1.04, "ωB97M-V": -0.14}, {"member": "β-Si₃N₄(0001) with 6.0 NH₂ and 6.0 NH per nm²", "note": "Its own record lists a doubt. Its saddle is very loose, or another motion's.", "r²SCAN+rVV10": -0.2, "CCSD(T) on a cluster": -0.12, "HSE06-D3(BJ)": -0.33, "rev-vdW-DF2": -0.14, "RPBE": 0.86, "ωB97M-V": -0.15}], "agreement": {"margin": 0.03, "all methods but RPBE and CCSD(T) on a cluster": {"on_each_member's_sign": {"agree": 8, "disagree": 0}, "on_each_pair's_order": {"agree": 24, "disagree": 2, "too_close_to_tell": 2}}, "all methods": {"on_each_member's_sign": {"agree": 4, "disagree": 4}, "on_each_pair's_order": {"agree": 23, "disagree": 3, "too_close_to_tell": 2}}, "rev-vdW-DF2 against r²SCAN+rVV10": {"on_each_member's_sign": {"agree": 8, "disagree": 0}, "on_each_pair's_order": {"agree": 26, "disagree": 0, "too_close_to_tell": 2}, "mean_difference": 0.02, "mean_absolute_difference_as_percent_of_the_mean_size": 14.3, "mean_absolute_difference_in_changes_between_members_as_percent_of_their_mean_size": 11.3}, "HSE06-D3(BJ) against r²SCAN+rVV10": {"on_each_member's_sign": {"agree": 7, "disagree": 0}, "on_each_pair's_order": {"agree": 18, "disagree": 0, "too_close_to_tell": 3}, "mean_difference": -0.107, "mean_absolute_difference_as_percent_of_the_mean_size": 17.9, "mean_absolute_difference_in_changes_between_members_as_percent_of_their_mean_size": 6.4}, "ωB97M-V against r²SCAN+rVV10": {"on_each_member's_sign": {"agree": 7, "disagree": 0}, "on_each_pair's_order": {"agree": 18, "disagree": 0, "too_close_to_tell": 3}, "mean_difference": 0.0686, "mean_absolute_difference_as_percent_of_the_mean_size": 13.3, "mean_absolute_difference_in_changes_between_members_as_percent_of_their_mean_size": 12.3}, "RPBE against r²SCAN+rVV10": {"on_each_member's_sign": {"agree": 4, "disagree": 4}, "on_each_pair's_order": {"agree": 24, "disagree": 1, "too_close_to_tell": 3}, "mean_difference": 0.956, "mean_absolute_difference_as_percent_of_the_mean_size": 176.7, "mean_absolute_difference_in_changes_between_members_as_percent_of_their_mean_size": 26.6}, "CCSD(T) on a cluster against r²SCAN+rVV10": {"on_each_member's_sign": {"agree": 4, "disagree": 0}, "on_each_pair's_order": {"agree": 6, "disagree": 0}, "mean_difference": 0.138, "mean_absolute_difference_as_percent_of_the_mean_size": 15.9, "mean_absolute_difference_in_changes_between_members_as_percent_of_their_mean_size": 9.8}}}, {"quantity": "the adsorption energy, in eV", "methods_and_checks": [{"for": ["AlN(10-10), with one NH₂ on each top Al and one H on each top N", "TiN(111), with a full layer of NH in the places of the next N", "hydroxylated anatase TiO₂(001), with 4.7 terminal OH per nm²", "hydroxylated monoclinic ZrO₂(-111), with 4.5 bridging OH per nm²", "hydroxylated wurtzite ZnO(0001), with 5.6 bridging OH per nm²", "hydroxylated wurtzite ZnO(10-10), with 3.0 terminal OH, 3.0 bridging OH and 3.0 H₂O per nm²", "hydroxylated α-Al₂O₃(0001), with 15.3 bridging OH per nm²"], "about": "Plane-wave PAW DFT on slabs in the DFT code, with no zero-point terms. A learned potential proposed the structures, r²SCAN+rVV10 converged them, and any other method is a single point on those. This sort of step missed our check against measurements. Against 4 measured apparent activation energies, of silanes with silica's OH and of water with Al–CH₃, with zero-point terms added, r²SCAN+rVV10 was off by 0.27 eV on average (31% of their mean size), and too low in 2. On the same structures the error was 0.26 eV (30%) in HSE06-D3(BJ), 0.28 eV (33%) in rev-vdW-DF2, 0.48 eV (56%) in RPBE. Of 5 differences over 0.3 eV between those cases, r²SCAN+rVV10 had the right sign in 3, and was off by 0.45 eV (55%) on average. One reference was measured in supercritical CO₂, and one is our slope through two measured rates. No barrier of a metal precursor, or on a nitride, was checked. As a rough test of energies, one molecule's ligand exchanges in r²SCAN+rVV10 released this share of a whole cycle's measured heat, which includes the film's condensation: 72% for Al₂O₃. RPBE has no dispersion term, so can put a state that dispersion binds, as it does a large adsorbed molecule, far too high. The methods' agreement is therefore also counted without it."}, {"for": ["Ge(100)-(2×1), with one H on each dimer atom", "Si₀.₅Ge₀.₅(100)-(2×1), with one H on each dimer atom"], "about": "Plane-wave PAW DFT on slabs in the DFT code, with no zero-point terms. A learned potential proposed the structures, r²SCAN+rVV10 converged them, and any other method is a single point on those. This sort of step hasn't been checked against measurements. Where 17 of our saddles' energies from the gas were set against experiments, mostly for small molecules on silicon and metals, r²SCAN+rVV10 was off by 0.38 eV on average (70% of their mean size), and too low in 16. On the same structures the error was 0.30 eV (55%) in rev-vdW-DF2, 0.28 eV (51%) in RPBE. RPBE has no dispersion term, so can put a state that dispersion binds, as it does a large adsorbed molecule, far too high. The methods' agreement is therefore also counted without it. A value “on a cluster” is a hybrid's on the slab, corrected to the named method on a cluster that is cut from it, and so isn't independent of that hybrid's."}, {"for": ["Ge(100)-(2×1), with one OH and one H on each dimer, and every OH on the same side of the row", "Si(100)-(2×1), with one NH₂ and one H on each dimer, and every NH₂ on the same side of the row", "β-Si₃N₄(0001) with 6.0 NH₂ and 6.0 NH per nm²"], "about": "Plane-wave PAW DFT on slabs in the DFT code, with no zero-point terms. A learned potential proposed the structures, r²SCAN+rVV10 converged them, and any other method is a single point on those. This sort of step missed our check against measurements. Against 4 measured apparent activation energies, of silanes with silica's OH and of water with Al–CH₃, with zero-point terms added, r²SCAN+rVV10 was off by 0.27 eV on average (31% of their mean size), and too low in 2. On the same structures the error was 0.26 eV (30%) in HSE06-D3(BJ), 0.28 eV (33%) in rev-vdW-DF2, 0.48 eV (56%) in RPBE. Of 5 differences over 0.3 eV between those cases, r²SCAN+rVV10 had the right sign in 3, and was off by 0.45 eV (55%) on average. One reference was measured in supercritical CO₂, and one is our slope through two measured rates. No barrier of a metal precursor, or on a nitride, was checked. As a rough test of energies, one molecule's ligand exchanges in r²SCAN+rVV10 released this share of a whole cycle's measured heat, which includes the film's condensation: 72% for Al₂O₃. RPBE has no dispersion term, so can put a state that dispersion binds, as it does a large adsorbed molecule, far too high. The methods' agreement is therefore also counted without it. A value “on a cluster” is a hybrid's on the slab, corrected to the named method on a cluster that is cut from it, and so isn't independent of that hybrid's."}], "members": [{"member": "AlN(10-10), with one NH₂ on each top Al and one H on each top N", "note": "Its own record lists a doubt.", "r²SCAN+rVV10": -1.03, "HSE06-D3(BJ)": -1.29, "rev-vdW-DF2": -0.88, "RPBE": 0.29, "ωB97M-V": -1.01}, {"member": "Ge(100)-(2×1), with one H on each dimer atom", "r²SCAN+rVV10": -0.29, "CCSD(T) on a cluster": -0.36, "HSE06-D3(BJ)": -0.44, "rev-vdW-DF2": -0.26, "RPBE": 0.26, "ωB97M-V": -0.37}, {"member": "Ge(100)-(2×1), with one OH and one H on each dimer, and every OH on the same side of the row", "note": "In its adsorbed state a bond of the gas is already over 20% longer.", "r²SCAN+rVV10": -0.65, "CCSD(T) on a cluster": -0.54, "HSE06-D3(BJ)": -0.7, "rev-vdW-DF2": -0.64, "RPBE": 0.39, "ωB97M-V": -0.67}, {"member": "Si(100)-(2×1), with one NH₂ and one H on each dimer, and every NH₂ on the same side of the row", "note": "Its own record lists a doubt. A deeper minimum, in which a bond had already parted, isn't counted.", "r²SCAN+rVV10": -0.41, "CCSD(T) on a cluster": -0.45, "HSE06-D3(BJ)": -0.52, "rev-vdW-DF2": -0.38, "RPBE": 0.2, "ωB97M-V": -0.48}, {"member": "Si₀.₅Ge₀.₅(100)-(2×1), with one H on each dimer atom", "r²SCAN+rVV10": -0.29, "CCSD(T) on a cluster": -0.36, "HSE06-D3(BJ)": -0.43, "rev-vdW-DF2": -0.27, "RPBE": 0.27, "ωB97M-V": -0.37}, {"member": "TiN(111), with a full layer of NH in the places of the next N", "r²SCAN+rVV10": -0.35, "rev-vdW-DF2": -0.31, "RPBE": 0.2}, {"member": "hydroxylated anatase TiO₂(001), with 4.7 terminal OH per nm²", "note": "Its own record lists a doubt. ", "r²SCAN+rVV10": -0.44, "HSE06-D3(BJ)": -0.57, "rev-vdW-DF2": -0.37, "RPBE": 0.21, "ωB97M-V": -0.46}, {"member": "hydroxylated monoclinic ZrO₂(-111), with 4.5 bridging OH per nm²", "note": "Its own record lists a doubt. In its adsorbed state a bond of the surface's own has already changed.", "r²SCAN+rVV10": -1.85, "HSE06-D3(BJ)": -2.18, "rev-vdW-DF2": -1.5, "RPBE": -0.32, "ωB97M-V": -1.9}, {"member": "hydroxylated wurtzite ZnO(0001), with 5.6 bridging OH per nm²", "note": "Its own record lists a doubt. ", "r²SCAN+rVV10": -1.57, "HSE06-D3(BJ)": -1.74, "rev-vdW-DF2": -1.34, "RPBE": -0.36, "ωB97M-V": -1.57}, {"member": "hydroxylated wurtzite ZnO(10-10), with 3.0 terminal OH, 3.0 bridging OH and 3.0 H₂O per nm²", "note": "Its own record lists a doubt.", "r²SCAN+rVV10": -1.1, "HSE06-D3(BJ)": -1.12, "rev-vdW-DF2": -0.8, "RPBE": 0.28, "ωB97M-V": -1.09}, {"member": "hydroxylated α-Al₂O₃(0001), with 15.3 bridging OH per nm²", "note": "Its own record lists a doubt. In its adsorbed state a bond of the surface's own has already changed. Its largest rise ends at a product far above its lowest.", "r²SCAN+rVV10": -0.57, "HSE06-D3(BJ)": -0.74, "rev-vdW-DF2": -0.52, "RPBE": 0.47, "ωB97M-V": -0.55}, {"member": "β-Si₃N₄(0001) with 6.0 NH₂ and 6.0 NH per nm²", "note": "Its own record lists a doubt.", "r²SCAN+rVV10": -0.55, "CCSD(T) on a cluster": -0.49, "HSE06-D3(BJ)": -0.72, "rev-vdW-DF2": -0.46, "RPBE": 0.47, "ωB97M-V": -0.54}], "agreement": {"margin": 0.03, "all methods but RPBE and CCSD(T) on a cluster": {"on_each_member's_sign": {"agree": 12, "disagree": 0}, "on_each_pair's_order": {"agree": 60, "disagree": 2, "too_close_to_tell": 4}}, "all methods": {"on_each_member's_sign": {"agree": 2, "disagree": 10}, "on_each_pair's_order": {"agree": 32, "disagree": 24, "too_close_to_tell": 10}}, "rev-vdW-DF2 against r²SCAN+rVV10": {"on_each_member's_sign": {"agree": 12, "disagree": 0}, "on_each_pair's_order": {"agree": 62, "disagree": 1, "too_close_to_tell": 3}, "mean_difference": 0.114, "mean_absolute_difference_as_percent_of_the_mean_size": 15.1, "mean_absolute_difference_in_changes_between_members_as_percent_of_their_mean_size": 22.4}, "HSE06-D3(BJ) against r²SCAN+rVV10": {"on_each_member's_sign": {"agree": 11, "disagree": 0}, "on_each_pair's_order": {"agree": 49, "disagree": 2, "too_close_to_tell": 4}, "mean_difference": -0.155, "mean_absolute_difference_as_percent_of_the_mean_size": 19.4, "mean_absolute_difference_in_changes_between_members_as_percent_of_their_mean_size": 16.5}, "ωB97M-V against r²SCAN+rVV10": {"on_each_member's_sign": {"agree": 11, "disagree": 0}, "on_each_pair's_order": {"agree": 52, "disagree": 0, "too_close_to_tell": 3}, "mean_difference": -0.0236, "mean_absolute_difference_as_percent_of_the_mean_size": 4.3, "mean_absolute_difference_in_changes_between_members_as_percent_of_their_mean_size": 7.9}, "RPBE against r²SCAN+rVV10": {"on_each_member's_sign": {"agree": 2, "disagree": 10}, "on_each_pair's_order": {"agree": 34, "disagree": 22, "too_close_to_tell": 10}, "mean_difference": 0.955, "mean_absolute_difference_as_percent_of_the_mean_size": 125.9, "mean_absolute_difference_in_changes_between_members_as_percent_of_their_mean_size": 73.7}, "CCSD(T) on a cluster against r²SCAN+rVV10": {"on_each_member's_sign": {"agree": 5, "disagree": 0}, "on_each_pair's_order": {"agree": 9, "disagree": 0, "too_close_to_tell": 1}, "mean_difference": -0.002, "mean_absolute_difference_as_percent_of_the_mean_size": 16.0, "mean_absolute_difference_in_changes_between_members_as_percent_of_their_mean_size": 50.0}}}, {"quantity": "the reaction energy, in eV", "methods_and_checks": [{"for": ["AlN(10-10), with one NH₂ on each top Al and one H on each top N", "TiN(111), with a full layer of NH in the places of the next N", "hydroxylated anatase TiO₂(001), with 4.7 terminal OH per nm²", "hydroxylated monoclinic ZrO₂(-111), with 4.5 bridging OH per nm²", "hydroxylated wurtzite ZnO(0001), with 5.6 bridging OH per nm²", "hydroxylated wurtzite ZnO(10-10), with 3.0 terminal OH, 3.0 bridging OH and 3.0 H₂O per nm²", "hydroxylated α-Al₂O₃(0001), with 15.3 bridging OH per nm²"], "about": "Plane-wave PAW DFT on slabs in the DFT code, with no zero-point terms. A learned potential proposed the structures, r²SCAN+rVV10 converged them, and any other method is a single point on those. This sort of step missed our check against measurements. Against 4 measured apparent activation energies, of silanes with silica's OH and of water with Al–CH₃, with zero-point terms added, r²SCAN+rVV10 was off by 0.27 eV on average (31% of their mean size), and too low in 2. On the same structures the error was 0.26 eV (30%) in HSE06-D3(BJ), 0.28 eV (33%) in rev-vdW-DF2, 0.48 eV (56%) in RPBE. Of 5 differences over 0.3 eV between those cases, r²SCAN+rVV10 had the right sign in 3, and was off by 0.45 eV (55%) on average. One reference was measured in supercritical CO₂, and one is our slope through two measured rates. No barrier of a metal precursor, or on a nitride, was checked. As a rough test of energies, one molecule's ligand exchanges in r²SCAN+rVV10 released this share of a whole cycle's measured heat, which includes the film's condensation: 72% for Al₂O₃. RPBE has no dispersion term, so can put a state that dispersion binds, as it does a large adsorbed molecule, far too high. The methods' agreement is therefore also counted without it."}, {"for": ["Ge(100)-(2×1), with one H on each dimer atom", "Si₀.₅Ge₀.₅(100)-(2×1), with one H on each dimer atom"], "about": "Plane-wave PAW DFT on slabs in the DFT code, with no zero-point terms. A learned potential proposed the structures, r²SCAN+rVV10 converged them, and any other method is a single point on those. This sort of step hasn't been checked against measurements. Where 17 of our saddles' energies from the gas were set against experiments, mostly for small molecules on silicon and metals, r²SCAN+rVV10 was off by 0.38 eV on average (70% of their mean size), and too low in 16. On the same structures the error was 0.30 eV (55%) in rev-vdW-DF2, 0.28 eV (51%) in RPBE. RPBE has no dispersion term, so can put a state that dispersion binds, as it does a large adsorbed molecule, far too high. The methods' agreement is therefore also counted without it. A value “on a cluster” is a hybrid's on the slab, corrected to the named method on a cluster that is cut from it, and so isn't independent of that hybrid's."}, {"for": ["Ge(100)-(2×1), with one OH and one H on each dimer, and every OH on the same side of the row", "Si(100)-(2×1), with one NH₂ and one H on each dimer, and every NH₂ on the same side of the row", "β-Si₃N₄(0001) with 6.0 NH₂ and 6.0 NH per nm²"], "about": "Plane-wave PAW DFT on slabs in the DFT code, with no zero-point terms. A learned potential proposed the structures, r²SCAN+rVV10 converged them, and any other method is a single point on those. This sort of step missed our check against measurements. Against 4 measured apparent activation energies, of silanes with silica's OH and of water with Al–CH₃, with zero-point terms added, r²SCAN+rVV10 was off by 0.27 eV on average (31% of their mean size), and too low in 2. On the same structures the error was 0.26 eV (30%) in HSE06-D3(BJ), 0.28 eV (33%) in rev-vdW-DF2, 0.48 eV (56%) in RPBE. Of 5 differences over 0.3 eV between those cases, r²SCAN+rVV10 had the right sign in 3, and was off by 0.45 eV (55%) on average. One reference was measured in supercritical CO₂, and one is our slope through two measured rates. No barrier of a metal precursor, or on a nitride, was checked. As a rough test of energies, one molecule's ligand exchanges in r²SCAN+rVV10 released this share of a whole cycle's measured heat, which includes the film's condensation: 72% for Al₂O₃. RPBE has no dispersion term, so can put a state that dispersion binds, as it does a large adsorbed molecule, far too high. The methods' agreement is therefore also counted without it. A value “on a cluster” is a hybrid's on the slab, corrected to the named method on a cluster that is cut from it, and so isn't independent of that hybrid's."}], "members": [{"member": "AlN(10-10), with one NH₂ on each top Al and one H on each top N", "note": "Its own record lists a doubt.", "r²SCAN+rVV10": -0.17, "HSE06-D3(BJ)": -0.35, "rev-vdW-DF2": -0.12, "RPBE": 0.5, "ωB97M-V": -0.24}, {"member": "Ge(100)-(2×1), with one H on each dimer atom", "r²SCAN+rVV10": 0.52, "CCSD(T) on a cluster": 0.45, "HSE06-D3(BJ)": 0.32, "rev-vdW-DF2": 0.45, "RPBE": 0.67, "ωB97M-V": 0.51}, {"member": "Ge(100)-(2×1), with one OH and one H on each dimer, and every OH on the same side of the row", "note": "In its adsorbed state a bond of the gas is already over 20% longer.", "r²SCAN+rVV10": -0.43, "HSE06-D3(BJ)": -0.52, "rev-vdW-DF2": -0.39, "RPBE": 0.17, "ωB97M-V": -0.53}, {"member": "Si(100)-(2×1), with one NH₂ and one H on each dimer, and every NH₂ on the same side of the row", "note": "Its own record lists a doubt. A deeper minimum, in which a bond had already parted, isn't counted.", "r²SCAN+rVV10": 0.06, "HSE06-D3(BJ)": -0.06, "rev-vdW-DF2": 0.02, "RPBE": 0.45, "ωB97M-V": -0.02}, {"member": "Si₀.₅Ge₀.₅(100)-(2×1), with one H on each dimer atom", "r²SCAN+rVV10": 0.65, "CCSD(T) on a cluster": 0.6, "HSE06-D3(BJ)": 0.43, "rev-vdW-DF2": 0.57, "RPBE": 0.8, "ωB97M-V": 0.66}, {"member": "TiN(111), with a full layer of NH in the places of the next N", "r²SCAN+rVV10": -0.42, "rev-vdW-DF2": -0.4, "RPBE": 0.2}, {"member": "hydroxylated anatase TiO₂(001), with 4.7 terminal OH per nm²", "note": "Its own record lists a doubt. ", "r²SCAN+rVV10": -0.3, "HSE06-D3(BJ)": -0.39, "rev-vdW-DF2": -0.27, "RPBE": 0.05, "ωB97M-V": -0.35}, {"member": "hydroxylated monoclinic ZrO₂(-111), with 4.5 bridging OH per nm²", "note": "Its own record lists a doubt.", "r²SCAN+rVV10": -1.02, "HSE06-D3(BJ)": -1.35, "rev-vdW-DF2": -0.8, "RPBE": -0.1, "ωB97M-V": -1.06}, {"member": "hydroxylated wurtzite ZnO(0001), with 5.6 bridging OH per nm²", "note": "Its own record lists a doubt. ", "r²SCAN+rVV10": -0.75, "HSE06-D3(BJ)": -0.9, "rev-vdW-DF2": -0.68, "RPBE": -0.27, "ωB97M-V": -0.81}, {"member": "hydroxylated wurtzite ZnO(10-10), with 3.0 terminal OH, 3.0 bridging OH and 3.0 H₂O per nm²", "note": "Its own record lists a doubt.", "r²SCAN+rVV10": -0.47, "HSE06-D3(BJ)": -0.5, "rev-vdW-DF2": -0.37, "RPBE": 0.09, "ωB97M-V": -0.52}, {"member": "hydroxylated α-Al₂O₃(0001), with 15.3 bridging OH per nm²", "note": "Its own record lists a doubt. Its largest rise ends at a product far above its lowest.", "r²SCAN+rVV10": -0.42, "HSE06-D3(BJ)": -0.52, "rev-vdW-DF2": -0.38, "RPBE": 0.22, "ωB97M-V": -0.48}, {"member": "β-Si₃N₄(0001) with 6.0 NH₂ and 6.0 NH per nm²", "note": "Its own record lists a doubt.", "r²SCAN+rVV10": -0.03, "HSE06-D3(BJ)": -0.16, "rev-vdW-DF2": -0.04, "RPBE": 0.36, "ωB97M-V": -0.08}], "agreement": {"margin": 0.03, "all methods but RPBE and CCSD(T) on a cluster": {"on_each_member's_sign": {"agree": 10, "disagree": 1, "too_close_to_tell": 1}, "on_each_pair's_order": {"agree": 60, "disagree": 0, "too_close_to_tell": 6}}, "all methods": {"on_each_member's_sign": {"agree": 4, "disagree": 8}, "on_each_pair's_order": {"agree": 53, "disagree": 7, "too_close_to_tell": 6}}, "rev-vdW-DF2 against r²SCAN+rVV10": {"on_each_member's_sign": {"agree": 10, "disagree": 0, "too_close_to_tell": 2}, "on_each_pair's_order": {"agree": 60, "disagree": 0, "too_close_to_tell": 6}, "mean_difference": 0.0308, "mean_absolute_difference_as_percent_of_the_mean_size": 14.7, "mean_absolute_difference_in_changes_between_members_as_percent_of_their_mean_size": 16.4}, "HSE06-D3(BJ) against r²SCAN+rVV10": {"on_each_member's_sign": {"agree": 9, "disagree": 1, "too_close_to_tell": 1}, "on_each_pair's_order": {"agree": 52, "disagree": 0, "too_close_to_tell": 3}, "mean_difference": -0.149, "mean_absolute_difference_as_percent_of_the_mean_size": 34.0, "mean_absolute_difference_in_changes_between_members_as_percent_of_their_mean_size": 15.8}, "ωB97M-V against r²SCAN+rVV10": {"on_each_member's_sign": {"agree": 9, "disagree": 0, "too_close_to_tell": 2}, "on_each_pair's_order": {"agree": 53, "disagree": 0, "too_close_to_tell": 2}, "mean_difference": -0.0509, "mean_absolute_difference_as_percent_of_the_mean_size": 12.0, "mean_absolute_difference_in_changes_between_members_as_percent_of_their_mean_size": 5.9}, "RPBE against r²SCAN+rVV10": {"on_each_member's_sign": {"agree": 5, "disagree": 6, "too_close_to_tell": 1}, "on_each_pair's_order": {"agree": 56, "disagree": 7, "too_close_to_tell": 3}, "mean_difference": 0.493, "mean_absolute_difference_as_percent_of_the_mean_size": 113.0, "mean_absolute_difference_in_changes_between_members_as_percent_of_their_mean_size": 46.8}, "CCSD(T) on a cluster against r²SCAN+rVV10": {"on_each_member's_sign": {"agree": 2, "disagree": 0}, "on_each_pair's_order": {"agree": 1, "disagree": 0}, "mean_difference": -0.06, "mean_absolute_difference_as_percent_of_the_mean_size": 10.3, "mean_absolute_difference_in_changes_between_members_as_percent_of_their_mean_size": 15.4}}}]}